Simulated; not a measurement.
{"material": "amorphous Ge₂Ta₂O₉ on GaN", "family": "amorphous insulators on GaN and silicon carbide", "design": {"channel": "GaN", "host": "Ge", "guest": "Ta", "share": 0.5, "nitrogen": 0}, "what": "one periodic stack of amorphous Ge₂Ta₂O₉ and GaN(0001), with two interfaces", "formula": "Ga120Ta16Ge16H18N120O81", "method": "Quenched from the melt with the learned potential PET-MAD, and partly relaxed in r²SCAN with the channel's inner planes held. The barriers use this stack's line-up, HSE06 edges for the channel, and dielectric-dependent PBE0 edges for the vibrating glass. The channel is two mirrored halves, whose backs are capped with hydrogen and face each other across a gap.", "check_against_measurements": {"summary": "Barriers for holes were compared with 18 photoemission values from three groups, mostly of simple oxides on GaN. A change of insulator within one group's values was 0.63 eV off, against 1.03 eV for predicting no change, but among the metal oxides alone it was hardly better than predicting no change. Barriers for electrons failed the same check (1.6 eV off, no better than no change), and oxynitrides, the interface's own dipole and the other properties are unchecked.", "properties": {"barrier for holes": {"bar": "missed, with an error in a change of 0.63 eV, where 0.5 was allowed and predicting no change gives 1.03", "least_change_taken_as_resolved": "0.65 eV"}}, "failed": {"barrier for electrons": "an error in a change of 1.63 eV, against a bar of 0.50 and 1.60 for predicting no change"}}, "known_limit": "Against 12 measured cases on GaN and SiC, ten of this method's conduction edges were within about 0.8 eV, as often high as low. MgO's was about 3 eV too low, and that of an oxide of Al and Ti 1.5 eV too high. So a change in the barrier for electrons between insulators was no better than predicting none.", "caveats": ["By our own rule, a cell is partly crystallised if its cations' strongest Bragg peak is over half a perfect crystal's. Glassy ones have 0.15 to 0.4 of it, and some lie between.", "The hybrid's gaps of these glasses can miss those of real films by about 2 eV either way. Silica's is 9.9 eV against a measured 8.9 (Afanas'ev and Stesmans, 2000), and MgO's barriers on GaN are 2.3 eV for holes and 0.1 for electrons, against a measured 1.2 and 2.8 (Supardan and colleagues, 2019)."], "against_photoemission": "This very pair wasn't compared. In the check's Ta₂O₅ on GaN, the insulator's conduction edge over the channel's valence edge is 0.78 eV above one group's measured value, and the barrier for holes is 0.44 eV above one group's measured value. This design may miss by another amount.", "quench_ps": 13.8, "partly_crystallised": false, "strongest_bragg_peak_of_the_cations": 0.202, "barriers_ev": {"electrons": 1.487, "holes": 1.817}, "r2scan_gap_at_one_k_point_ev": 2.365, "largest_force_left_ev_angstrom": 0.122, "structure_from_learned_potential": {"lattice_angstrom": [[9.567, 5.524, 0.0], [-9.567, 5.524, 0.0], [0.0, 0.0, 45.743]], "sites_fractional": [["Ga", 0.0057, 0.5065, 0.6113], ["Ga", 0.1617, 0.8308, 0.6112], ["Ga", 0.9985, 0.0024, 0.6132], ["Ga", 0.1674, 0.3338, 0.6137], ["Ga", 0.3346, 0.6686, 0.6111], ["Ga", 0.3357, 0.1697, 0.615], ["Ga", 0.4961, 0.4992, 0.6162], ["Ga", 0.6654, 0.8296, 0.6137], ["Ga", 0.502, 0.0014, 0.6144], ["Ga", 0.6691, 0.336, 0.6113], ["Ga", 0.8314, 0.6671, 0.6151], ["Ga", 0.8313, 0.1673, 0.611], ["N", 0.1698, 0.6679, 0.597], ["N", 0.333, 0.0008, 0.6009], ["N", 0.1687, 0.1668, 0.5997], ["N", 0.3325, 0.4989, 0.5995], ["N", 0.5025, 0.836, 0.5994], ["N", 0.5008, 0.3362, 0.6001], ["N", 0.6623, 0.6616, 0.5997], ["N", 0.8293, 0.9993, 0.5992], ["N", 0.6657, 0.1667, 0.5983], ["N", 0.8377, 0.5057, 0.599], ["N", 0.9951, 0.8354, 0.5993], ["N", 0.0008, 0.3346, 0.5988], ["Ga", 0.1671, 0.6664, 0.5554], ["Ga", 0.3338, 0.0008, 0.5573], ["Ga", 0.1672, 0.1666, 0.557], ["Ga", 0.3337, 0.4994, 0.5569], ["Ga", 0.501, 0.8342, 0.5568], ["Ga", 0.4997, 0.3344, 0.5572], ["Ga", 0.6657, 0.6651, 0.5573], ["Ga", 0.8325, 0.9993, 0.5566], ["Ga", 0.6663, 0.1663, 0.5561], ["Ga", 0.8342, 0.5016, 0.5566], ["Ga", 0.9983, 0.8332, 0.5568], ["Ga", 0.0007, 0.3337, 0.5564], ["N", 0.0, 0.5, 0.5426], ["N", 0.1667, 0.8333, 0.5426], ["N", 0.0, 0.0, 0.5426], ["N", 0.1667, 0.3333, 0.5426], ["N", 0.3333, 0.6667, 0.5426], ["N", 0.3333, 0.1667, 0.5426], ["N", 0.5, 0.5, 0.5426], ["N", 0.6667, 0.8333, 0.5426], ["N", 0.5, 0.0, 0.5426], ["N", 0.6667, 0.3333, 0.5426], ["N", 0.8333, 0.6667, 0.5426], ["N", 0.8333, 0.1667, 0.5426], ["Ga", 0.0, 0.5, 0.4998], ["Ga", 0.1667, 0.8333, 0.4998], ["Ga", 0.0, 0.0, 0.4998], ["Ga", 0.1667, 0.3333, 0.4998], ["Ga", 0.3333, 0.6667, 0.4998], ["Ga", 0.3333, 0.1667, 0.4998], ["Ga", 0.5, 0.5, 0.4998], ["Ga", 0.6667, 0.8333, 0.4998], ["Ga", 0.5, 0.0, 0.4998], ["Ga", 0.6667, 0.3333, 0.4998], ["Ga", 0.8333, 0.6667, 0.4998], ["Ga", 0.8333, 0.1667, 0.4998], ["N", 0.1667, 0.6667, 0.4858], ["N", 0.3333, 1.0, 0.4858], ["N", 0.1667, 0.1667, 0.4858], ["N", 0.3333, 0.5, 0.4858], ["N", 0.5, 0.8333, 0.4858], ["N", 0.5, 0.3333, 0.4858], ["N", 0.6667, 0.6667, 0.4858], ["N", 0.8333, 1.0, 0.4858], ["N", 0.6667, 0.1667, 0.4858], ["N", 0.8333, 0.5, 0.4858], ["N", 0.0, 0.8333, 0.4858], ["N", 1.0, 0.3333, 0.4858], ["Ga", 0.1667, 0.6667, 0.443], ["Ga", 0.3333, 1.0, 0.443], ["Ga", 0.1667, 0.1667, 0.443], ["Ga", 0.3333, 0.5, 0.443], ["Ga", 0.5, 0.8333, 0.443], ["Ga", 0.5, 0.3333, 0.443], ["Ga", 0.6667, 0.6667, 0.443], ["Ga", 0.8333, 1.0, 0.443], ["Ga", 0.6667, 0.1667, 0.443], ["Ga", 0.8333, 0.5, 0.443], ["Ga", 0.0, 0.8333, 0.443], ["Ga", 1.0, 0.3333, 0.443], ["N", 0.0, 0.5, 0.429], ["N", 0.1667, 0.8333, 0.429], ["N", 0.0, 0.0, 0.429], ["N", 0.1667, 0.3333, 0.429], ["N", 0.3333, 0.6667, 0.429], ["N", 0.3333, 0.1667, 0.429], ["N", 0.5, 0.5, 0.429], ["N", 0.6667, 0.8333, 0.429], ["N", 0.5, 0.0, 0.429], ["N", 0.6667, 0.3333, 0.429], ["N", 0.8333, 0.6667, 0.429], ["N", 0.8333, 0.1667, 0.429], ["Ga", 0.0, 0.5, 0.3863], ["Ga", 0.1667, 0.8333, 0.3863], ["Ga", 0.0, 0.0, 0.3863], ["Ga", 0.1667, 0.3333, 0.3863], ["Ga", 0.3333, 0.6667, 0.3863], ["Ga", 0.3333, 0.1667, 0.3863], ["Ga", 0.5, 0.5, 0.3863], ["Ga", 0.6667, 0.8333, 0.3863], ["Ga", 0.5, 0.0, 0.3863], ["Ga", 0.6667, 0.3333, 0.3863], ["Ga", 0.8333, 0.6667, 0.3863], ["Ga", 0.8333, 0.1667, 0.3863], ["N", 0.1667, 0.6667, 0.3723], ["N", 0.3333, 1.0, 0.3723], ["N", 0.1667, 0.1667, 0.3723], ["N", 0.3333, 0.5, 0.3723], ["N", 0.5, 0.8333, 0.3723], ["N", 0.5, 0.3333, 0.3723], ["N", 0.6667, 0.6667, 0.3723], ["N", 0.8333, 1.0, 0.3723], ["N", 0.6667, 0.1667, 0.3723], ["N", 0.8333, 0.5, 0.3723], ["N", 0.0, 0.8333, 0.3723], ["N", 1.0, 0.3333, 0.3723], ["H", 0.3333, 1.0, 0.35], ["H", 0.1667, 0.1667, 0.35], ["H", 0.3333, 0.5, 0.35], ["H", 0.5, 0.8333, 0.35], ["H", 0.6667, 0.6667, 0.35], ["H", 0.6667, 0.1667, 0.35], ["H", 0.8333, 0.5, 0.35], ["H", 0.0, 0.8333, 0.35], ["H", 1.0, 0.3333, 0.35], ["Ga", 0.0023, 0.4994, 0.0033], ["Ga", 0.1634, 0.8275, 0.9994], ["Ga", 0.0029, 0.0044, 0.9995], ["Ga", 0.17, 0.3343, 0.0008], ["Ga", 0.3304, 0.6656, 0.9996], ["Ga", 0.3299, 0.167, 0.998], ["Ga", 0.4971, 0.5041, 0.0002], ["Ga", 0.6666, 0.8359, 0.0037], ["Ga", 0.5018, 0.0008, 0.9983], ["Ga", 0.6677, 0.3374, 0.0003], ["Ga", 0.8327, 0.6696, 0.9999], ["Ga", 0.8356, 0.17, 0.0007], ["N", 0.1678, 0.6657, 0.0156], ["N", 0.3333, 0.9989, 0.0119], ["N", 0.1681, 0.1678, 0.0149], ["N", 0.3335, 0.503, 0.015], ["N", 0.4968, 0.8329, 0.0139], ["N", 0.4992, 0.3358, 0.0123], ["N", 0.6655, 0.6678, 0.015], ["N", 0.8348, 0.0033, 0.0143], ["N", 0.6664, 0.169, 0.0137], ["N", 0.8345, 0.5036, 0.0143], ["N", 0.0001, 0.8355, 0.0134], ["N", 0.0015, 0.3303, 0.0152], ["Ga", 0.1676, 0.6671, 0.0574], ["Ga", 0.3333, 0.9998, 0.0555], ["Ga", 0.1672, 0.1668, 0.0567], ["Ga", 0.3334, 0.5007, 0.057], ["Ga", 0.4985, 0.833, 0.0567], ["Ga", 0.4993, 0.3333, 0.0559], ["Ga", 0.6665, 0.6662, 0.0573], ["Ga", 0.8348, 0.0012, 0.057], ["Ga", 0.6663, 0.1666, 0.0565], ["Ga", 0.8333, 0.5008, 0.0569], ["Ga", 0.0003, 0.8338, 0.0562], ["Ga", 0.0006, 0.3323, 0.0573], ["N", 0.0, 0.5, 0.0708], ["N", 0.1667, 0.8333, 0.0708], ["N", 0.0, 0.0, 0.0708], ["N", 0.1667, 0.3333, 0.0708], ["N", 0.3333, 0.6667, 0.0708], ["N", 0.3333, 0.1667, 0.0708], ["N", 0.5, 0.5, 0.0708], ["N", 0.6667, 0.8333, 0.0708], ["N", 0.5, 0.0, 0.0708], ["N", 0.6667, 0.3333, 0.0708], ["N", 0.8333, 0.6667, 0.0708], ["N", 0.8333, 0.1667, 0.0708], ["Ga", 0.0, 0.5, 0.1136], ["Ga", 0.1667, 0.8333, 0.1136], ["Ga", 0.0, 0.0, 0.1136], ["Ga", 0.1667, 0.3333, 0.1136], ["Ga", 0.3333, 0.6667, 0.1136], ["Ga", 0.3333, 0.1667, 0.1136], ["Ga", 0.5, 0.5, 0.1136], ["Ga", 0.6667, 0.8333, 0.1136], ["Ga", 0.5, 0.0, 0.1136], ["Ga", 0.6667, 0.3333, 0.1136], ["Ga", 0.8333, 0.6667, 0.1136], ["Ga", 0.8333, 0.1667, 0.1136], ["N", 0.1667, 0.6667, 0.1275], ["N", 0.3333, 1.0, 0.1275], ["N", 0.1667, 0.1667, 0.1275], ["N", 0.3333, 0.5, 0.1275], ["N", 0.5, 0.8333, 0.1275], ["N", 0.5, 0.3333, 0.1275], ["N", 0.6667, 0.6667, 0.1275], ["N", 0.8333, 1.0, 0.1275], ["N", 0.6667, 0.1667, 0.1275], ["N", 0.8333, 0.5, 0.1275], ["N", 0.0, 0.8333, 0.1275], ["N", 1.0, 0.3333, 0.1275], ["Ga", 0.1667, 0.6667, 0.1703], ["Ga", 0.3333, 1.0, 0.1703], ["Ga", 0.1667, 0.1667, 0.1703], ["Ga", 0.3333, 0.5, 0.1703], ["Ga", 0.5, 0.8333, 0.1703], ["Ga", 0.5, 0.3333, 0.1703], ["Ga", 0.6667, 0.6667, 0.1703], ["Ga", 0.8333, 1.0, 0.1703], ["Ga", 0.6667, 0.1667, 0.1703], ["Ga", 0.8333, 0.5, 0.1703], ["Ga", 0.0, 0.8333, 0.1703], ["Ga", 1.0, 0.3333, 0.1703], ["N", 0.0, 0.5, 0.1843], ["N", 0.1667, 0.8333, 0.1843], ["N", 0.0, 0.0, 0.1843], ["N", 0.1667, 0.3333, 0.1843], ["N", 0.3333, 0.6667, 0.1843], ["N", 0.3333, 0.1667, 0.1843], ["N", 0.5, 0.5, 0.1843], ["N", 0.6667, 0.8333, 0.1843], ["N", 0.5, 0.0, 0.1843], ["N", 0.6667, 0.3333, 0.1843], ["N", 0.8333, 0.6667, 0.1843], ["N", 0.8333, 0.1667, 0.1843], ["Ga", 0.0, 0.5, 0.2271], ["Ga", 0.1667, 0.8333, 0.2271], ["Ga", 0.0, 0.0, 0.2271], ["Ga", 0.1667, 0.3333, 0.2271], ["Ga", 0.3333, 0.6667, 0.2271], ["Ga", 0.3333, 0.1667, 0.2271], ["Ga", 0.5, 0.5, 0.2271], ["Ga", 0.6667, 0.8333, 0.2271], ["Ga", 0.5, 0.0, 0.2271], ["Ga", 0.6667, 0.3333, 0.2271], ["Ga", 0.8333, 0.6667, 0.2271], ["Ga", 0.8333, 0.1667, 0.2271], ["N", 0.1667, 0.6667, 0.2411], ["N", 0.3333, 1.0, 0.2411], ["N", 0.1667, 0.1667, 0.2411], ["N", 0.3333, 0.5, 0.2411], ["N", 0.5, 0.8333, 0.2411], ["N", 0.5, 0.3333, 0.2411], ["N", 0.6667, 0.6667, 0.2411], ["N", 0.8333, 1.0, 0.2411], ["N", 0.6667, 0.1667, 0.2411], ["N", 0.8333, 0.5, 0.2411], ["N", 0.0, 0.8333, 0.2411], ["N", 1.0, 0.3333, 0.2411], ["H", 0.3333, 1.0, 0.2634], ["H", 0.1667, 0.1667, 0.2634], ["H", 0.3333, 0.5, 0.2634], ["H", 0.5, 0.8333, 0.2634], ["H", 0.6667, 0.6667, 0.2634], ["H", 0.6667, 0.1667, 0.2634], ["H", 0.8333, 0.5, 0.2634], ["H", 0.0, 0.8333, 0.2634], ["H", 1.0, 0.3333, 0.2634], ["O", 0.2956, 0.8634, 0.688], ["O", 0.9318, 0.5338, 0.9182], ["O", 0.6042, 0.3305, 0.8788], ["O", 0.2612, 0.873, 0.7453], ["O", 0.6955, 0.3525, 0.9597], ["O", 0.2132, 0.3434, 0.9619], ["Ta", 0.5958, 0.4398, 0.8489], ["O", 0.9987, 0.8369, 0.7527], ["O", 0.3255, 0.669, 0.6512], ["O", 0.3737, 0.4407, 0.7096], ["O", 0.2367, 0.9272, 0.8563], ["O", 0.206, 0.2332, 0.8103], ["Ta", 0.2493, 0.3309, 0.879], ["O", 0.4304, 0.6703, 0.7389], ["O", 0.9738, 0.0155, 0.6527], ["Ge", 0.478, 0.9543, 0.6866], ["Ta", 0.2401, 0.086, 0.8179], ["O", 0.2096, 0.4891, 0.8013], ["Ge", 0.1618, 0.1127, 0.9393], ["Ge", 0.9332, 0.1605, 0.7402], ["O", 0.6488, 0.7914, 0.6532], ["O", 0.9599, 0.8786, 0.8702], ["O", 0.1606, 0.981, 0.9163], ["Ta", 0.8378, 0.3612, 0.9382], ["O", 0.268, 0.0794, 0.7763], ["Ge", 0.8439, 0.351, 0.6648], ["O", 0.5126, 0.8208, 0.6947], ["O", 0.6812, 0.8498, 0.9619], ["Ta", 0.4226, 0.3215, 0.687], ["O", 0.8589, 0.1989, 0.6535], ["O", 0.1623, 0.4942, 0.9177], ["O", 0.4738, 0.0285, 0.8894], ["O", 0.6611, 0.3997, 0.8145], ["Ta", 0.3626, 0.0702, 0.7431], ["O", 0.3658, 0.2011, 0.6549], ["Ge", 0.1415, 0.5098, 0.834], ["O", 0.9971, 0.4573, 0.964], ["O", 0.53, 0.9906, 0.9586], ["Ta", 0.3515, 0.8395, 0.8715], ["O", 0.2355, 0.5769, 0.6987], ["O", 0.8647, 0.8484, 0.7019], ["O", 0.1547, 0.3131, 0.654], ["Ta", 0.1572, 0.6805, 0.6781], ["O", 0.8672, 0.665, 0.8077], ["Ge", 0.1373, 0.9728, 0.8793], ["O", 0.3146, 0.1627, 0.7152], ["Ta", 0.4147, 0.6266, 0.6846], ["O", 0.7731, 0.4481, 0.7547], ["O", 0.7968, 0.666, 0.9606], ["O", 0.3718, 0.4585, 0.9077], ["Ge", 0.8493, 0.8359, 0.7401], ["O", 0.6938, 0.8365, 0.8551], ["O", 0.543, 0.0302, 0.6533], ["O", 0.6, 0.6368, 0.7008], ["Ta", 0.8679, 0.805, 0.8331], ["O", 0.6841, 0.1751, 0.8452], ["O", 0.041, 0.6694, 0.7096], ["Ge", 0.6227, 0.1785, 0.8802], ["O", 0.4362, 0.1445, 0.8216], ["O", 0.7153, 0.9797, 0.9089], ["Ta", 0.6203, 0.1782, 0.8065], ["O", 0.4544, 0.4836, 0.6571], ["O", 0.5831, 0.3502, 0.7059], ["O", 0.7015, 0.6903, 0.7546], ["O", 0.4511, 0.7629, 0.8942], ["O", 0.0059, 0.493, 0.6532], ["Ge", 0.0822, 0.7432, 0.7446], ["Ge", 0.6645, 0.686, 0.9465], ["O", 0.611, 0.0132, 0.7931], ["O", 0.8059, 0.6531, 0.655], ["O", 0.8623, 0.9904, 0.7528], ["O", 0.5163, 0.7025, 0.7991], ["O", 0.6954, 0.3378, 0.6505], ["O", 0.2993, 0.6397, 0.9589], ["O", 0.4874, 0.8859, 0.8417], ["Ge", 0.22, 0.3547, 0.7838], ["O", 0.0102, 0.0337, 0.9602], ["Ge", 0.6266, 0.8161, 0.8904], ["O", 0.9807, 0.498, 0.8266], ["Ge", 0.6807, 0.0028, 0.9447], ["O", 0.3879, 0.4196, 0.769], ["O", 0.1095, 0.7605, 0.6475], ["Ta", 0.7, 0.291, 0.7315], ["O", 0.8181, 0.1683, 0.9587], ["O", 0.4135, 0.4096, 0.8523], ["O", 0.8383, 0.364, 0.7017], ["O", 0.039, 0.6137, 0.7709], ["Ge", 0.7424, 0.7387, 0.6761], ["Ge", 0.2959, 0.4912, 0.9395], ["O", 0.7564, 0.2381, 0.9061], ["O", 0.2175, 0.1453, 0.8616], ["Ta", 0.1247, 0.6365, 0.933], ["Ta", 0.6136, 0.8652, 0.8159], ["O", 0.8007, 0.302, 0.7936], ["O", 0.0601, 0.9288, 0.8181], ["O", 0.2141, 0.7664, 0.9039], ["O", 0.7266, 0.6221, 0.8538], ["O", 0.0789, 0.2791, 0.76], ["O", 0.6669, 0.7016, 0.9091], ["O", 0.316, 0.1622, 0.9584], ["O", 0.9983, 0.182, 0.7048], ["O", 0.1271, 0.7574, 0.9623], ["Ta", 0.5092, 0.5701, 0.7431], ["Ta", 0.876, 0.507, 0.7943], ["O", 0.7929, 0.1916, 0.7422], ["O", 0.8039, 0.8947, 0.8086], ["O", 0.1428, 0.2101, 0.9098], ["O", 0.5219, 0.0802, 0.715], ["O", 0.1356, 0.3823, 0.8589], ["Ge", 0.0034, 0.1719, 0.6676], ["O", 0.5398, 0.19, 0.7635], ["O", 0.4979, 0.5576, 0.9604], ["O", 0.24, 0.6693, 0.85]]}, "structure_after_r2scan": {"lattice_angstrom": [[9.567, 5.524, 0.0], [-9.567, 5.524, 0.0], [0.0, 0.0, 45.743]], "sites_fractional": [["Ga", 0.0061, 0.5073, 0.6113], ["Ga", 0.1624, 0.8323, 0.6113], ["Ga", 1.0, 0.0041, 0.6133], ["Ga", 0.1681, 0.3352, 0.6137], ["Ga", 0.3354, 0.6702, 0.6117], ["Ga", 0.3369, 0.1721, 0.6153], ["Ga", 0.4965, 0.501, 0.6166], ["Ga", 0.6673, 0.8313, 0.6138], ["Ga", 0.5028, 0.0028, 0.6138], ["Ga", 0.6698, 0.3373, 0.6114], ["Ga", 0.8315, 0.6683, 0.6156], ["Ga", 0.8322, 0.1683, 0.6112], ["N", 0.1704, 0.6689, 0.5973], ["N", 0.3336, 0.0028, 0.6009], ["N", 0.17, 0.1687, 0.5998], ["N", 0.3334, 0.5008, 0.5998], ["N", 0.5034, 0.8369, 0.5995], ["N", 0.5019, 0.3383, 0.6003], ["N", 0.663, 0.6627, 0.5999], ["N", 0.831, 0.0012, 0.5993], ["N", 0.6672, 0.1685, 0.5983], ["N", 0.8384, 0.5073, 0.5992], ["N", 0.9955, 0.8362, 0.5996], ["N", 0.0013, 0.3358, 0.599], ["Ga", 0.1673, 0.6666, 0.5556], ["Ga", 0.3337, 0.0011, 0.5573], ["Ga", 0.1674, 0.1668, 0.5571], ["Ga", 0.3338, 0.4998, 0.5571], ["Ga", 0.5011, 0.8342, 0.5568], ["Ga", 0.4998, 0.3347, 0.5573], ["Ga", 0.6658, 0.6652, 0.5574], ["Ga", 0.8326, 0.9995, 0.5566], ["Ga", 0.6666, 0.1666, 0.5561], ["Ga", 0.8343, 0.5021, 0.5567], ["Ga", 0.9982, 0.8332, 0.5569], ["Ga", 0.0008, 0.3338, 0.5564], ["N", 0.0, 0.5, 0.5426], ["N", 0.1667, 0.8333, 0.5426], ["N", 0.0, 0.0, 0.5426], ["N", 0.1667, 0.3333, 0.5426], ["N", 0.3333, 0.6667, 0.5426], ["N", 0.3333, 0.1667, 0.5426], ["N", 0.5, 0.5, 0.5426], ["N", 0.6667, 0.8333, 0.5426], ["N", 0.5, 0.0, 0.5426], ["N", 0.6667, 0.3333, 0.5426], ["N", 0.8333, 0.6667, 0.5426], ["N", 0.8333, 0.1667, 0.5426], ["Ga", 0.0, 0.5, 0.4998], ["Ga", 0.1667, 0.8333, 0.4998], ["Ga", 0.0, 0.0, 0.4998], ["Ga", 0.1667, 0.3333, 0.4998], ["Ga", 0.3333, 0.6667, 0.4998], ["Ga", 0.3333, 0.1667, 0.4998], ["Ga", 0.5, 0.5, 0.4998], ["Ga", 0.6667, 0.8333, 0.4998], ["Ga", 0.5, 0.0, 0.4998], ["Ga", 0.6667, 0.3333, 0.4998], ["Ga", 0.8333, 0.6667, 0.4998], ["Ga", 0.8333, 0.1667, 0.4998], ["N", 0.1667, 0.6667, 0.4858], ["N", 0.3333, 1.0, 0.4858], ["N", 0.1667, 0.1667, 0.4858], ["N", 0.3333, 0.5, 0.4858], ["N", 0.5, 0.8333, 0.4858], ["N", 0.5, 0.3333, 0.4858], ["N", 0.6667, 0.6667, 0.4858], ["N", 0.8333, 1.0, 0.4858], ["N", 0.6667, 0.1667, 0.4858], ["N", 0.8333, 0.5, 0.4858], ["N", 0.0, 0.8333, 0.4858], ["N", 1.0, 0.3333, 0.4858], ["Ga", 0.1667, 0.6667, 0.443], ["Ga", 0.3333, 1.0, 0.443], ["Ga", 0.1667, 0.1667, 0.443], ["Ga", 0.3333, 0.5, 0.443], ["Ga", 0.5, 0.8333, 0.443], ["Ga", 0.5, 0.3333, 0.443], ["Ga", 0.6667, 0.6667, 0.443], ["Ga", 0.8333, 1.0, 0.443], ["Ga", 0.6667, 0.1667, 0.443], ["Ga", 0.8333, 0.5, 0.443], ["Ga", 0.0, 0.8333, 0.443], ["Ga", 1.0, 0.3333, 0.443], ["N", 0.0, 0.5, 0.429], ["N", 0.1667, 0.8333, 0.429], ["N", 0.0, 0.0, 0.429], ["N", 0.1667, 0.3333, 0.429], ["N", 0.3333, 0.6667, 0.429], ["N", 0.3333, 0.1667, 0.429], ["N", 0.5, 0.5, 0.429], ["N", 0.6667, 0.8333, 0.429], ["N", 0.5, 0.0, 0.429], ["N", 0.6667, 0.3333, 0.429], ["N", 0.8333, 0.6667, 0.429], ["N", 0.8333, 0.1667, 0.429], ["Ga", 0.0, 0.5, 0.3863], ["Ga", 0.1667, 0.8333, 0.3863], ["Ga", 0.0, 0.0, 0.3863], ["Ga", 0.1667, 0.3333, 0.3863], ["Ga", 0.3333, 0.6667, 0.3863], ["Ga", 0.3333, 0.1667, 0.3863], ["Ga", 0.5, 0.5, 0.3863], ["Ga", 0.6667, 0.8333, 0.3863], ["Ga", 0.5, 0.0, 0.3863], ["Ga", 0.6667, 0.3333, 0.3863], ["Ga", 0.8333, 0.6667, 0.3863], ["Ga", 0.8333, 0.1667, 0.3863], ["N", 0.1667, 0.6667, 0.3723], ["N", 0.3333, 1.0, 0.3723], ["N", 0.1667, 0.1667, 0.3723], ["N", 0.3333, 0.5, 0.3723], ["N", 0.5, 0.8333, 0.3723], ["N", 0.5, 0.3333, 0.3723], ["N", 0.6667, 0.6667, 0.3723], ["N", 0.8333, 1.0, 0.3723], ["N", 0.6667, 0.1667, 0.3723], ["N", 0.8333, 0.5, 0.3723], ["N", 0.0, 0.8333, 0.3723], ["N", 1.0, 0.3333, 0.3723], ["H", 0.3333, 1.0, 0.35], ["H", 0.1667, 0.1667, 0.35], ["H", 0.3333, 0.5, 0.35], ["H", 0.5, 0.8333, 0.35], ["H", 0.6667, 0.6667, 0.35], ["H", 0.6667, 0.1667, 0.35], ["H", 0.8333, 0.5, 0.35], ["H", 0.0, 0.8333, 0.35], ["H", 1.0, 0.3333, 0.35], ["Ga", 0.0009, 0.4963, 0.0033], ["Ga", 0.1622, 0.8239, 0.9993], ["Ga", 0.0016, 0.0011, 0.9995], ["Ga", 0.1695, 0.3316, 0.0008], ["Ga", 0.3293, 0.6622, 0.9997], ["Ga", 0.3279, 0.1627, 0.9977], ["Ga", 0.496, 0.5013, 1.0], ["Ga", 0.6656, 0.8326, 0.0034], ["Ga", 0.5016, 0.998, 0.9979], ["Ga", 0.6671, 0.3346, 0.0], ["Ga", 0.8323, 0.6668, 0.9998], ["Ga", 0.8348, 0.1671, 0.0005], ["N", 0.1669, 0.6624, 0.0156], ["N", 0.3329, 0.9957, 0.0117], ["N", 0.1671, 0.1646, 0.0148], ["N", 0.3333, 0.5005, 0.015], ["N", 0.4963, 0.8302, 0.0137], ["N", 0.4978, 0.3326, 0.0118], ["N", 0.6647, 0.665, 0.0148], ["N", 0.8336, 0.0004, 0.0142], ["N", 0.6662, 0.1667, 0.0135], ["N", 0.8334, 0.5008, 0.0141], ["N", 0.9994, 0.8327, 0.0134], ["N", 0.0009, 0.3275, 0.0151], ["Ga", 0.1675, 0.6667, 0.0574], ["Ga", 0.3334, 0.9994, 0.0554], ["Ga", 0.167, 0.1664, 0.0567], ["Ga", 0.3333, 0.5005, 0.057], ["Ga", 0.4984, 0.8328, 0.0566], ["Ga", 0.499, 0.3329, 0.0558], ["Ga", 0.6664, 0.6659, 0.0572], ["Ga", 0.8345, 0.0009, 0.0569], ["Ga", 0.6663, 0.1664, 0.0564], ["Ga", 0.8331, 0.5005, 0.0568], ["Ga", 0.0001, 0.8335, 0.0562], ["Ga", 0.0005, 0.3319, 0.0573], ["N", 0.0, 0.5, 0.0708], ["N", 0.1667, 0.8333, 0.0708], ["N", 0.0, 0.0, 0.0708], ["N", 0.1667, 0.3333, 0.0708], ["N", 0.3333, 0.6667, 0.0708], ["N", 0.3333, 0.1667, 0.0708], ["N", 0.5, 0.5, 0.0708], ["N", 0.6667, 0.8333, 0.0708], ["N", 0.5, 0.0, 0.0708], ["N", 0.6667, 0.3333, 0.0708], ["N", 0.8333, 0.6667, 0.0708], ["N", 0.8333, 0.1667, 0.0708], ["Ga", 0.0, 0.5, 0.1136], ["Ga", 0.1667, 0.8333, 0.1136], ["Ga", 0.0, 0.0, 0.1136], ["Ga", 0.1667, 0.3333, 0.1136], ["Ga", 0.3333, 0.6667, 0.1136], ["Ga", 0.3333, 0.1667, 0.1136], ["Ga", 0.5, 0.5, 0.1136], ["Ga", 0.6667, 0.8333, 0.1136], ["Ga", 0.5, 0.0, 0.1136], ["Ga", 0.6667, 0.3333, 0.1136], ["Ga", 0.8333, 0.6667, 0.1136], ["Ga", 0.8333, 0.1667, 0.1136], ["N", 0.1667, 0.6667, 0.1275], ["N", 0.3333, 1.0, 0.1275], ["N", 0.1667, 0.1667, 0.1275], ["N", 0.3333, 0.5, 0.1275], ["N", 0.5, 0.8333, 0.1275], ["N", 0.5, 0.3333, 0.1275], ["N", 0.6667, 0.6667, 0.1275], ["N", 0.8333, 1.0, 0.1275], ["N", 0.6667, 0.1667, 0.1275], ["N", 0.8333, 0.5, 0.1275], ["N", 0.0, 0.8333, 0.1275], ["N", 1.0, 0.3333, 0.1275], ["Ga", 0.1667, 0.6667, 0.1703], ["Ga", 0.3333, 1.0, 0.1703], ["Ga", 0.1667, 0.1667, 0.1703], ["Ga", 0.3333, 0.5, 0.1703], ["Ga", 0.5, 0.8333, 0.1703], ["Ga", 0.5, 0.3333, 0.1703], ["Ga", 0.6667, 0.6667, 0.1703], ["Ga", 0.8333, 1.0, 0.1703], ["Ga", 0.6667, 0.1667, 0.1703], ["Ga", 0.8333, 0.5, 0.1703], ["Ga", 0.0, 0.8333, 0.1703], ["Ga", 1.0, 0.3333, 0.1703], ["N", 0.0, 0.5, 0.1843], ["N", 0.1667, 0.8333, 0.1843], ["N", 0.0, 0.0, 0.1843], ["N", 0.1667, 0.3333, 0.1843], ["N", 0.3333, 0.6667, 0.1843], ["N", 0.3333, 0.1667, 0.1843], ["N", 0.5, 0.5, 0.1843], ["N", 0.6667, 0.8333, 0.1843], ["N", 0.5, 0.0, 0.1843], ["N", 0.6667, 0.3333, 0.1843], ["N", 0.8333, 0.6667, 0.1843], ["N", 0.8333, 0.1667, 0.1843], ["Ga", 0.0, 0.5, 0.2271], ["Ga", 0.1667, 0.8333, 0.2271], ["Ga", 0.0, 0.0, 0.2271], ["Ga", 0.1667, 0.3333, 0.2271], ["Ga", 0.3333, 0.6667, 0.2271], ["Ga", 0.3333, 0.1667, 0.2271], ["Ga", 0.5, 0.5, 0.2271], ["Ga", 0.6667, 0.8333, 0.2271], ["Ga", 0.5, 0.0, 0.2271], ["Ga", 0.6667, 0.3333, 0.2271], ["Ga", 0.8333, 0.6667, 0.2271], ["Ga", 0.8333, 0.1667, 0.2271], ["N", 0.1667, 0.6667, 0.2411], ["N", 0.3333, 1.0, 0.2411], ["N", 0.1667, 0.1667, 0.2411], ["N", 0.3333, 0.5, 0.2411], ["N", 0.5, 0.8333, 0.2411], ["N", 0.5, 0.3333, 0.2411], ["N", 0.6667, 0.6667, 0.2411], ["N", 0.8333, 1.0, 0.2411], ["N", 0.6667, 0.1667, 0.2411], ["N", 0.8333, 0.5, 0.2411], ["N", 0.0, 0.8333, 0.2411], ["N", 1.0, 0.3333, 0.2411], ["H", 0.3333, 1.0, 0.2634], ["H", 0.1667, 0.1667, 0.2634], ["H", 0.3333, 0.5, 0.2634], ["H", 0.5, 0.8333, 0.2634], ["H", 0.6667, 0.6667, 0.2634], ["H", 0.6667, 0.1667, 0.2634], ["H", 0.8333, 0.5, 0.2634], ["H", 0.0, 0.8333, 0.2634], ["H", 1.0, 0.3333, 0.2634], ["O", 0.295, 0.8675, 0.6891], ["O", 0.93, 0.5245, 0.9178], ["O", 0.5958, 0.3159, 0.8783], ["O", 0.261, 0.8663, 0.7465], ["O", 0.6945, 0.3456, 0.9593], ["O", 0.2139, 0.337, 0.9622], ["Ta", 0.5884, 0.4269, 0.8486], ["O", 0.003, 0.8334, 0.7525], ["O", 0.3252, 0.6725, 0.6519], ["O", 0.3813, 0.4477, 0.7114], ["O", 0.2289, 0.9035, 0.8573], ["O", 0.1932, 0.227, 0.8085], ["Ta", 0.2427, 0.3161, 0.8789], ["O", 0.4275, 0.6811, 0.7377], ["O", 0.9785, 0.0202, 0.6529], ["Ge", 0.4768, 0.9558, 0.6857], ["Ta", 0.2321, 0.0833, 0.8152], ["O", 0.2179, 0.4922, 0.804], ["Ge", 0.1554, 0.0943, 0.9387], ["Ge", 0.937, 0.1652, 0.7401], ["O", 0.6566, 0.8006, 0.6534], ["O", 0.9544, 0.8664, 0.8693], ["O", 0.1531, 0.965, 0.9152], ["Ta", 0.8355, 0.3519, 0.9379], ["O", 0.2625, 0.079, 0.7742], ["Ge", 0.8464, 0.3535, 0.665], ["O", 0.5142, 0.8252, 0.6937], ["O", 0.6804, 0.8433, 0.9615], ["Ta", 0.4228, 0.3251, 0.6881], ["O", 0.8606, 0.2009, 0.654], ["O", 0.1565, 0.4828, 0.9183], ["O", 0.4741, 0.0118, 0.8876], ["O", 0.6541, 0.3853, 0.8147], ["Ta", 0.3584, 0.0628, 0.7417], ["O", 0.368, 0.2104, 0.6551], ["Ge", 0.1293, 0.4917, 0.8354], ["O", 0.9922, 0.4488, 0.9643], ["O", 0.5322, 0.9867, 0.9583], ["Ta", 0.344, 0.821, 0.8716], ["O", 0.2352, 0.5778, 0.6992], ["O", 0.8688, 0.8577, 0.7021], ["O", 0.1563, 0.3179, 0.6541], ["Ta", 0.1599, 0.6822, 0.6781], ["O", 0.864, 0.6539, 0.8076], ["Ge", 0.133, 0.9594, 0.878], ["O", 0.3126, 0.1603, 0.7146], ["Ta", 0.4162, 0.6282, 0.6859], ["O", 0.766, 0.4389, 0.755], ["O", 0.7946, 0.6585, 0.9604], ["O", 0.3657, 0.4461, 0.9072], ["Ge", 0.8584, 0.842, 0.7402], ["O", 0.6861, 0.8255, 0.8538], ["O", 0.5402, 0.0341, 0.6527], ["O", 0.6021, 0.6469, 0.7023], ["Ta", 0.8624, 0.7934, 0.8325], ["O", 0.6744, 0.1591, 0.8442], ["O", 0.0408, 0.6653, 0.7097], ["Ge", 0.6193, 0.167, 0.8795], ["O", 0.4255, 0.1322, 0.8203], ["O", 0.7143, 0.9698, 0.9082], ["Ta", 0.611, 0.1649, 0.8054], ["O", 0.4571, 0.4911, 0.658], ["O", 0.583, 0.3473, 0.7061], ["O", 0.7104, 0.6986, 0.7547], ["O", 0.4491, 0.7483, 0.894], ["O", 0.0075, 0.4962, 0.6534], ["Ge", 0.0823, 0.7358, 0.7448], ["Ge", 0.6637, 0.6799, 0.946], ["O", 0.6074, 0.9983, 0.7932], ["O", 0.8062, 0.6565, 0.6557], ["O", 0.8847, 0.0006, 0.754], ["O", 0.5215, 0.6899, 0.7916], ["O", 0.6984, 0.3407, 0.6507], ["O", 0.2949, 0.6309, 0.9591], ["O", 0.4649, 0.8451, 0.8388], ["Ge", 0.2172, 0.3588, 0.7836], ["O", 0.005, 0.0194, 0.9599], ["Ge", 0.6247, 0.8059, 0.8897], ["O", 0.9699, 0.4765, 0.8257], ["Ge", 0.6814, 0.9963, 0.944], ["O", 0.3842, 0.4227, 0.7691], ["O", 0.114, 0.7658, 0.6479], ["Ta", 0.6957, 0.2831, 0.7308], ["O", 0.8191, 0.1617, 0.9583], ["O", 0.4053, 0.3958, 0.8516], ["O", 0.8383, 0.3626, 0.702], ["O", 0.0346, 0.6035, 0.7708], ["Ge", 0.7439, 0.7439, 0.6768], ["Ge", 0.2935, 0.4826, 0.9393], ["O", 0.7512, 0.2269, 0.9058], ["O", 0.212, 0.1312, 0.8605], ["Ta", 0.1213, 0.6275, 0.9336], ["Ta", 0.6026, 0.8446, 0.8136], ["O", 0.7902, 0.2873, 0.7926], ["O", 0.0572, 0.9217, 0.8176], ["O", 0.2213, 0.7606, 0.9061], ["O", 0.7173, 0.6108, 0.8528], ["O", 0.0718, 0.296, 0.7608], ["O", 0.6677, 0.6934, 0.9085], ["O", 0.309, 0.1455, 0.9581], ["O", 0.0072, 0.1888, 0.7051], ["O", 0.121, 0.7483, 0.9627], ["Ta", 0.5114, 0.5889, 0.7467], ["Ta", 0.8698, 0.4948, 0.7935], ["O", 0.7876, 0.1814, 0.741], ["O", 0.7956, 0.8799, 0.8076], ["O", 0.1398, 0.1961, 0.9099], ["O", 0.5228, 0.081, 0.7145], ["O", 0.1222, 0.3595, 0.859], ["Ge", 0.0066, 0.1754, 0.6678], ["O", 0.5335, 0.1777, 0.7633], ["O", 0.4962, 0.5519, 0.9597], ["O", 0.2162, 0.6436, 0.8545]]}, "definitions": "The barrier for holes is the channel's valence edge less the insulator's, and that for electrons is the insulator's conduction edge less the channel's. By our own rule, the glass's valence edge passes over one filled level for every 20 anions, which in oxides usually puts it 0.2 to 0.7 eV under the highest, and with nitrogen can put it further. Its conduction edge passes over up to as many empty levels that are spread over fewer than ten atoms.", "run_times": ["r²SCAN and HSE06 on the channel's crystal (4 atoms): 11 s on 16 vCPUs (Intel Xeon).", "melt, quench and vibrations of the glass with PET-MAD, 6 runs (104 atoms): 2,083 to 2,254 s each on 4 vCPUs (AMD EPYC).", "r²SCAN relaxation of the glass in the DFT code, 6 runs (104 atoms): 156 to 1,776 s each on 16 vCPUs (AMD EPYC, Intel Xeon).", "levels of the glass in the DFT code, once with HSE06 and twice with dielectric-dependent PBE0, 6 runs (104 atoms): 282 to 1,200 s each on 16 vCPUs (AMD EPYC, Intel Xeon).", "melt and quench of the insulator on the channel with PET-MAD, 10 runs (281 atoms): 874 to 1,726 s each on 16 vCPUs (AMD EPYC, Intel Xeon).", "r²SCAN relaxation of the stack in the DFT code, 10 runs (371 atoms): 359 to 743 s each on 16 vCPUs (AMD EPYC, Intel Xeon)."]}